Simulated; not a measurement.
{"formula": "BaCa(CO3)2", "space_group": "P2_1/m", "property": "Raman spectrum", "method": {"name": "harmonic modes at Γ, from force constants, Born charges and Raman tensors by perturbation theory in r²SCAN, with Placzek's formula for a powder's areas at 532 nm and 300 K, off resonance", "program": "The DFT code, with our own scripts for the modes, their symmetries and their areas", "known_error": "In our tests on 40 insulators, half of 110 measured Raman lines were met within 1.4%, and nine in ten within 7%; the line of largest area was the one that is measured strongest in 8 of 10 crystals (whose spectra we took from memory), and no efficiency was set against a measured one."}, "notes": ["Strongest means of largest area. Widths aren't calculated, and a narrow line may stand taller.", "Only a few kinds of bond are examined in naming a mode's motion, so it may also stretch others.", "The remaining notes are on the crystal's structure and ground state.", "The gap in r²SCAN is typically 20 to 30% too narrow, by our tests."], "caution": "Some of these results are doubtful; see the notes after them.", "values": {"lines_allowed_by_symmetry": 30, "strongest_line_cm-1": 1097, "strongest_line_percent_of_area": 18, "strongest_line_efficiency_1e-9_per_cm_per_sr": 30, "total_efficiency_1e-9_per_cm_per_sr": 160, "lines": [{"frequency_cm-1": 72, "symmetry": "Ag", "area_percent_of_strongest": 28, "kinetic_energy_and_motion": "Ba 68%, O 18%"}, {"frequency_cm-1": 73, "symmetry": "Bg", "area_percent_of_strongest": 2, "kinetic_energy_and_motion": "Ba 86%"}, {"frequency_cm-1": 88, "symmetry": "Ag", "area_percent_of_strongest": 10, "kinetic_energy_and_motion": "Ba 76%, O 18%"}, {"frequency_cm-1": 103, "symmetry": "Bg", "area_percent_of_strongest": 50, "kinetic_energy_and_motion": "O 84%; shifts CO₃ groups"}, {"frequency_cm-1": 114, "symmetry": "Bg", "area_percent_of_strongest": 37, "kinetic_energy_and_motion": "O 81%"}, {"frequency_cm-1": 131, "symmetry": "Ag", "area_percent_of_strongest": 23, "kinetic_energy_and_motion": "O 45%, Ba 33%"}, {"frequency_cm-1": 155, "symmetry": "Ag", "area_percent_of_strongest": 13, "kinetic_energy_and_motion": "O 82%; turns CO₃ groups"}, {"frequency_cm-1": 165, "symmetry": "Bg", "area_percent_of_strongest": 7, "kinetic_energy_and_motion": "O 83%; turns CO₃ groups"}, {"frequency_cm-1": 167, "symmetry": "Ag", "area_percent_of_strongest": 6, "kinetic_energy_and_motion": "O 46%, Ca 40%; shifts CO₃ groups"}, {"frequency_cm-1": 178, "symmetry": "Bg", "area_percent_of_strongest": 9, "kinetic_energy_and_motion": "O 92%; turns CO₃ groups"}, {"frequency_cm-1": 199, "symmetry": "Bg", "area_percent_of_strongest": 6, "kinetic_energy_and_motion": "O 63%, Ca 34%; turns CO₃ groups"}, {"frequency_cm-1": 206, "symmetry": "Ag", "area_percent_of_strongest": 31, "kinetic_energy_and_motion": "O 58%, Ca 24%"}, {"frequency_cm-1": 226, "symmetry": "Ag", "area_percent_of_strongest": 38, "kinetic_energy_and_motion": "O 85%; shifts CO₃ groups"}, {"frequency_cm-1": 233, "symmetry": "Ag", "area_percent_of_strongest": 13, "kinetic_energy_and_motion": "Ca 46%, O 45%"}, {"frequency_cm-1": 265, "symmetry": "Bg", "area_percent_of_strongest": 66, "kinetic_energy_and_motion": "O 85%; turns CO₃ groups"}, {"frequency_cm-1": 273, "symmetry": "Ag", "area_percent_of_strongest": 18, "kinetic_energy_and_motion": "O 78%"}, {"frequency_cm-1": 290, "symmetry": "Bg", "area_percent_of_strongest": 13, "kinetic_energy_and_motion": "O 64%, Ca 34%"}, {"frequency_cm-1": 312, "symmetry": "Ag", "area_percent_of_strongest": 16, "kinetic_energy_and_motion": "Ca 49%, O 44%"}, {"frequency_cm-1": 683, "symmetry": "Bg", "area_percent_of_strongest": 4, "kinetic_energy_and_motion": "O 92%; bends CO₃ groups"}, {"frequency_cm-1": 687, "symmetry": "Ag", "area_percent_of_strongest": 6, "kinetic_energy_and_motion": "O 91%; bends CO₃ groups"}, {"frequency_cm-1": 697, "symmetry": "Bg", "area_percent_of_strongest": 7, "kinetic_energy_and_motion": "O 92%; bends CO₃ groups"}, {"frequency_cm-1": 713, "symmetry": "Ag", "area_percent_of_strongest": 8, "kinetic_energy_and_motion": "O 92%; bends CO₃ groups"}, {"frequency_cm-1": 855, "symmetry": "Ag", "area_percent_of_strongest": "<1", "kinetic_energy_and_motion": "C 79%, O 21%; bends CO₃ groups"}, {"frequency_cm-1": 867, "symmetry": "Ag", "area_percent_of_strongest": "<1", "kinetic_energy_and_motion": "C 78%, O 22%; bends CO₃ groups"}, {"frequency_cm-1": 1093, "symmetry": "Ag", "area_percent_of_strongest": 10, "kinetic_energy_and_motion": "O 99%; stretches C–O symmetrically"}, {"frequency_cm-1": 1097, "symmetry": "Ag", "area_percent_of_strongest": 100, "kinetic_energy_and_motion": "O 100%; stretches C–O symmetrically"}, {"frequency_cm-1": 1386, "symmetry": "Bg", "area_percent_of_strongest": 3, "kinetic_energy_and_motion": "C 73%, O 27%; stretches C–O antisymmetrically"}, {"frequency_cm-1": 1426, "symmetry": "Bg", "area_percent_of_strongest": 4, "kinetic_energy_and_motion": "C 73%, O 26%; stretches C–O antisymmetrically"}, {"frequency_cm-1": 1495, "symmetry": "Ag", "area_percent_of_strongest": "<1", "kinetic_energy_and_motion": "C 72%, O 28%; stretches C–O antisymmetrically"}, {"frequency_cm-1": 1524, "symmetry": "Ag", "area_percent_of_strongest": 14, "kinetic_energy_and_motion": "C 72%, O 28%; stretches C–O antisymmetrically"}], "optical_modes_by_where_symmetry_allows_them": {"Raman": "18Ag + 12Bg", "infrared": "11Au + 16Bu"}, "mean_electronic_permittivity": 2.73}, "structure": {"cell": {"a": 6.541, "b": 5.249, "c": 8.094, "beta": 106.21}, "sites": [["Ba", "2e", 0.2102, 0.25, 0.3518], ["Ca", "2e", 0.3038, 0.25, 0.8767], ["C", "2e", 0.7478, 0.25, 0.399], ["C", "2e", 0.7531, 0.25, 0.8854], ["O", "2e", 0.64, 0.25, 0.5085], ["O", "2e", 0.9374, 0.25, 0.8638], ["O", "4f", 0.1923, 0.5382, 0.6538], ["O", "4f", 0.3475, 0.5394, 0.1064]], "relaxed_in": "r²SCAN", "starting_structure": "a measured one from the Crystallography Open Database"}, "ground_state": {"method": "r²SCAN", "program": "dft", "energy_above_hull_meV_per_atom": 0, "magnetic_order": "none"}, "notes_on_the_results": {"notes": ["The line at 265 cm⁻¹ is 66% as strong as the strongest, so the calculation's error could make them change places.", "In the vibration at 1097 cm⁻¹, with the largest move of an atom taken as 0.1 Å, the first-order changes of length include +0.04 to +0.10 Å for C–O (1.27 to 1.30 Å long, and changing most at 1.29), −0.08 to 0.00 Å for Ca–O (2.31 to 2.50 Å long, and changing most at 2.31) and −0.04 to 0.00 Å for Ba–O (2.74 to 3.15 Å long, and changing most at 2.74).", "For the three strongest lines, the sites with at least 15% of the kinetic energy are: O3 (53%), O1 (23%) and O4 (17%) in the Ag line at 1097 cm⁻¹; O4 (68%) in the Bg line at 265 cm⁻¹; O2 (46%) and O4 (37%) in the Bg line at 103 cm⁻¹. An element's sites are numbered in the structure's order.", "A separate calculation of its harmonic spectrum, by frozen waves, found no imaginary mode at its own wavevectors."]}, "run_times": {"this_property": ["r²SCAN DFPT Γ-point phonons, permittivity and Born charges with their ground state (20 atoms, 36 k-points, further k-points of its own for the field's response): 36 s on 16 vCPUs (AMD EPYC).", "r²SCAN DFPT Raman tensors and χ⁽²⁾ with their ground state (20 atoms, 18 k-points, 36-point k-mesh for the density and further k-points of its own for the field's response): 42 s on 16 vCPUs (AMD EPYC).", "Together these used 21 vCPU-minutes."]}}